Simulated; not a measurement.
{"formula": "Lu5Ir3", "space_group": "P6_3/mcm", "property": "Bader charges", "method": {"name": "r²SCAN, with Bader's analysis of the density", "program": "our DFT code", "known_error": "In our tests on over 100 crystals, our DFT code's and VASP's mean charges of an element differed by 0.01 e in the median, and by about 0.3 e at most, in perchlorates, where our DFT code's match a calculation with all the electrons."}, "notes": ["A Bader charge is not an oxidation state: in a salt it's usually smaller, and in an alloy it also counts how the atoms share the space.", "Our own script averages the atoms' charges, and gives any maximum of the density on a bond between two like atoms of a non-metal or metalloid to those atoms.", "Electrons between the atoms, as in an electride, count as an atom's unless the density has a maximum there.", "The values leave out spin–orbit coupling.", "The remaining notes are on the crystal's structure and ground state.", "A real form can lie above another if it is made at high pressure or temperature. DFT can also misrank two forms, as r²SCAN puts rutile above anatase, and hcp Co above bcc."], "caution": "The crystal's structure or ground state is in some doubt; see the notes after the results.", "structure": {"cell": {"a": 8.149, "c": 6.002}, "sites": [["Lu", "4d", "1/3", "2/3", 0], ["Lu", "6g", 0.2633, 0, 0.25], ["Ir", "6g", 0.6123, 0, 0.25]], "relaxed_in": "r²SCAN", "starting_structure": "a calculated one from the Materials Project"}, "values": {"mean_charges_e": {"Lu": 1.47, "Ir": -2.45}, "mean_basin_volumes_Å3": {"Lu": 15.8, "Ir": 31.2}}, "ground_state": {"method": "r²SCAN", "program": "our DFT code", "energy_above_hull_meV_per_atom": 39, "magnetic_order": "none"}, "notes_on_the_results": {"notes": ["The remaining notes are on the crystal's structure and ground state.", "The crystal lies 39 meV per atom above another structure of this formula, one built by analogy with a form of Tm₅Ir₃, in space group P4/ncc."]}, "run_times": {"this_property": ["Our DFT code, r²SCAN single point with Bader charges (16 atoms, 288 k-points): 48 s on 4 vCPUs (AMD EPYC)."]}}